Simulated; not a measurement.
{"formula": "NaTlPbCl6", "space_group": "P-31c", "property": "orbital make-up of the electronic states", "method": {"name": "r²SCAN+rVV10, with Löwdin's projections of the states", "program": "our DFT code", "known_error": "In our tests on 61 crystals, our DFT code and VASP agreed within 0.05 eV on a centre and 1 point on a share nine times in ten, but another choice of orbitals often changes a share by 10 to 60% of itself, and typically moves a centre by 0.1 eV, or by 0.3 for an early metal's d and 0.7 for a metal's p."}, "notes": ["Our DFT code projects the states on free atoms' orbitals, made orthogonal by Löwdin's method, and our own script averages over energy, so counts and shares are approximate.", "A shell's centre is the mean energy of the middle 80% of its filled states, over all its element's atoms, and its marks are the means around their 10% and 90% points. Its count includes its share of the bonds, so a formally empty shell has one too.", "Energies are from the valence-band top, and states are counted down to −17 eV. A shell may have gaps between its marks, so its centre is a mean and needn't be a level. Weight in a distant band can pull a mark far out, and the centre too.", "The shares of the highest filled and the lowest empty state are means over any states that are degenerate with them. Those within 0.3 eV can differ, since a flatter band nearby can outweigh that state.", "The rest of the states lies in shells that aren't named, such as most elements' outer s, or in no orbital, as between the atoms. Most metals' empty p shells aren't projected on, so their neighbours' counts and shares take in part of that weight.", "These states are calculated without spin–orbit coupling, which would split Pb 6p and Tl 6p.", "The remaining notes are on the crystal's structure and ground state.", "The gap of a halide in r²SCAN+rVV10 is typically 25 to 35% too narrow, by our tests."], "structure": {"cell": {"a": 7.007, "c": 11.793}, "sites": [["Na", "2b", 0, 0, 0], ["Tl", "2c", "1/3", "2/3", 0.25], ["Pb", "2d", "2/3", "1/3", 0.25], ["Cl", "12i", 0.0313, 0.3596, 0.1229]], "relaxed_in": "r²SCAN+rVV10", "starting_structure": "a calculated one from the Alexandria database"}, "values": {"filled_shells": {"Tl 6s": {"electrons_per_atom": 1.0, "centre_eV": -6.03, "lower_mark_eV": -13.0, "upper_mark_eV": -5.4}, "Tl 6p": {"electrons_per_atom": 1.3, "centre_eV": null, "lower_mark_eV": null, "upper_mark_eV": -2.3}, "Pb 6s": {"electrons_per_atom": 2.0, "centre_eV": -5.55, "lower_mark_eV": -6.9, "upper_mark_eV": -0.1}, "Pb 6p": {"electrons_per_atom": 1.2, "centre_eV": null, "lower_mark_eV": null, "upper_mark_eV": -1.7}, "Cl 3p": {"electrons_per_atom": 5.5, "centre_eV": -1.59, "lower_mark_eV": -3.4, "upper_mark_eV": -0.6}}, "shares_within_0.3_eV_of_the_valence_band_top_percent": {"Cl 3p": 78, "Pb 6s": 20, "the rest": 1}, "shares_within_0.3_eV_of_the_conduction_band_bottom_percent": {"Cl 3p": 48, "Tl 6s": 45, "the rest": 6}, "shares_of_the_highest_filled_state_percent": {"Cl 3p": 79, "Pb 6s": 19, "the rest": 1}, "shares_of_the_lowest_empty_state_percent": {"Cl 3p": 46, "Tl 6s": 41, "Pb 6s": 2, "the rest": 11}}, "ground_state": {"method": "r²SCAN+rVV10", "program": "our DFT code", "energy_above_hull_meV_per_atom": 32, "magnetic_order": "none"}, "notes_on_the_results": {"notes": ["Part of Tl 6p lies far down, among the s bands, which pull its lower mark down to −14.1 eV, and can pull its centre too, which comes out at −7.17 eV, so neither is given as a value.", "Part of Pb 6p lies far down, among the s bands, which pull its lower mark down to −14.1 eV, and can pull its centre too, which comes out at −3.98 eV, so neither is given as a value."]}, "run_times": {"this_property": ["Our DFT code, r²SCAN+rVV10 single point with density of states (18 atoms, 48 k-points, 405-point k-mesh for the density of states): 28 s on 16 vCPUs (Intel Xeon)."]}}